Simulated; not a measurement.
{"formula": "K2SrUSe4", "space_group": "P2/m", "property": "orbital make-up of the electronic states", "method": {"name": "r²SCAN+rVV10, with Löwdin's projections of the states", "program": "our DFT code", "known_error": "In our tests on 61 crystals, our DFT code and VASP agreed within 0.05 eV on a centre and 1 point on a share nine times in ten, but another choice of orbitals often changes a share by 10 to 60% of itself, and typically moves a centre by 0.1 eV, or by 0.3 for an early metal's d and 0.7 for a metal's p."}, "notes": ["Our DFT code projects the states on free atoms' orbitals, made orthogonal by Löwdin's method, and our own script averages over energy, so counts and shares are approximate.", "A shell's centre is the mean energy of the middle 80% of its filled states, over all its element's atoms, and its marks are the means around their 10% and 90% points. Its count includes its share of the bonds, so a formally empty shell has one too.", "Energies are from the valence-band top, and states are counted down to −12 eV, or −17 for K 3p, U 6d and Se 4p. A shell may have gaps between its marks, so its centre is a mean and needn't be a level. Weight in a distant band can pull a mark far out, and the centre too.", "In reality the 5f states of U are much changed by spin–orbit coupling and by correlation, which are left out, so their figures are only a rough guide.", "The shares of the highest filled and the lowest empty state are means over any states that are degenerate with them. Those within 0.3 eV can differ, since a flatter band nearby can outweigh that state.", "The rest of the states lies in shells that aren't named, such as most elements' outer s, or in no orbital, as between the atoms. Most metals' empty p shells aren't projected on, so their neighbours' counts and shares take in part of that weight.", "The empty d shell of Sr is projected on for the shares, and not for the counts.", "The d shells of Sr and U are wide enough to take in part of the neighbours' states, so their weight in the filled states can be too high.", "These states are calculated without spin–orbit coupling, which would split Se 4p.", "The remaining notes are on the crystal's structure and ground state.", "A partly filled 5f shell has several states in r²SCAN, and a calculation can end in one that is up to 0.1 eV per atom above the lowest, with another gap and another ranking of the magnetic orders.", "The ground state's moments on uranium are the spins alone, without the orbital moments that spin–orbit coupling brings. The real moments on uranium, and their order, may be quite different, or they may vanish.", "r²SCAN puts the filled 5f levels of uranium too high and the empty ones too low, so the real gap may be much wider than r²SCAN's.", "r²SCAN+rVV10 can choose the wrong magnetic order, or give one to a crystal that really has none."], "caution": "The crystal's structure or ground state is in some doubt; see the notes after the results.", "values": {"filled_shells": {"K 3p": {"electrons_per_atom": 6.0, "centre_eV": -13.98, "lower_mark_eV": -14.4, "upper_mark_eV": -13.5}, "U 6d": {"electrons_per_atom": 2.3, "centre_eV": null, "lower_mark_eV": null, "upper_mark_eV": -2.1}, "U 5f": {"electrons_per_atom": 2.9, "centre_eV": -0.86, "lower_mark_eV": -2.1, "upper_mark_eV": -0.2}, "Se 4p": {"electrons_per_atom": 4.9, "centre_eV": -2.24, "lower_mark_eV": -3.3, "upper_mark_eV": -1.5}}, "shares_within_0.3_eV_of_the_valence_band_top_percent": {"U 5f": 83, "Se 4p": 13, "U 6d": 2, "Sr 4d": 1, "the rest": 2}, "shares_within_0.3_eV_of_the_conduction_band_bottom_percent": {"U 5f": 78, "Se 4p": 14, "Sr 4d": 4, "the rest": 4}, "shares_of_the_highest_filled_state_percent": {"U 5f": 79, "Se 4p": 21, "the rest": 1}, "shares_of_the_lowest_empty_state_percent": {"U 5f": 82, "Se 4p": 8, "Sr 4d": 8, "the rest": 2}, "other_spins_edge_below_the_valence_band_top_eV": 1.08, "other_spins_edge_above_the_conduction_band_bottom_eV": 0.96, "top_and_bottom_have_opposite_spins": false}, "structure": {"cell": {"a": 7.543, "b": 4.353, "c": 7.911, "beta": 108.2}, "sites": [["K", "1a", 0, 0, 0], ["K", "1e", 0.5, 0.5, 0], ["Sr", "1f", 0, 0.5, 0.5], ["U", "1g", 0.5, 0, 0.5], ["Se", "2m", 0.2641, 0, 0.7129], ["Se", "2n", 0.2804, 0.5, 0.2899]], "relaxed_in": "r²SCAN+rVV10", "starting_structure": "a calculated one from the Alexandria database"}, "ground_state": {"method": "r²SCAN+rVV10", "program": "our DFT code", "energy_above_hull_meV_per_atom": 7, "magnetic_order": "ferromagnetic", "kind_of_order_is_decided_in_this_method": false}, "notes_on_the_results": {"notes": ["Part of U 6d lies far down, among the s bands, which pull its lower mark down to −12.3 eV, and can pull its centre too, which comes out at −4.00 eV, so neither is given as a value.", "The highest energy at which K 3p holds most of the states is −13.56 eV, and the next band begins 0.60 eV above that.", "The remaining notes are on the crystal's structure and ground state.", "The magnetic order is undecided, since the lowest states are too close to rank with confidence."]}, "run_times": {"this_property": ["Our DFT code, r²SCAN+rVV10 single point with density of states, 4 runs (8 atoms, 832-point k-mesh for the density of states, spin-polarised): from 42 s (112 k-points) to 5.7 min (360 k-points) on 16 vCPUs, summing to 12 min.", "Of these, the runs added for the analysis of the shells (methods run: r²SCAN+rVV10) used 87 vCPU-minutes.", "Of these, the runs added for the analysis of the band edges (methods run: r²SCAN+rVV10) used 1.8 vCPU-hours.", "A calculation may also rest on runs that weren't added for it."]}}